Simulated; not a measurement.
{"formula": "LiCuVO4", "space_group": "Imma", "property": "relaxed structure and ground state", "method": {"name": "r²SCAN0", "program": "dft", "in_general": "The crystal is relaxed with density functional theory in a plane-wave PAW code, using r²SCAN0, a hybrid of r²SCAN with a quarter of exact exchange, with spin. DFT starts from a learned potential's guess (PET-MAD or PET-OMat) where that lies near the starting structure, and from the starting structure too where the guess goes far. A few collinear magnetic orders are tried wherever a moment survives, and the relaxation keeps the starting symmetry unless such an order lowers it. All this is at 0 K, for perfectly ordered crystals, without zero-point energy, spin–orbit coupling, a Hubbard U or long-range dispersion forces. Here r²SCAN relaxes each crystal first and searches its magnetic orders. r²SCAN0 then relaxes it again on a coarser k-mesh, and its energy is corrected to the usual mesh by the change that r²SCAN shows between the two. In HSE06, where we tested it, that leaves an error of about 2 meV per atom in an insulator, and up to 20 in a metal. Where both functionals give a crystal no moments and a gap of over 0.15 eV, and r²SCAN shows that the coarser mesh displaces its structure, that is corrected in the same way."}, "values": {"volume_Å3_per_atom": 9.96, "density_g_per_cm3": 4.42, "band_gap_eV": 4.48, "least_direct_gap_eV": 4.74, "magnetic_order": "ferromagnetic", "net_spin_moment_μB_per_formula_unit": 1.0, "largest_atomic_spin_moment_μB": 0.79}, "structure": {"cell": {"a": 5.602, "b": 5.734, "c": 8.683}, "sites": [["Li", "4c", 0.25, 0.25, 0.25], ["Cu", "4a", 0, 0, 0], ["V", "4e", 0, 0.25, 0.6167], ["O", "8h", 0, 0.016, 0.7266], ["O", "8i", 0.2384, 0.25, -0.0019]], "relaxed_in": "r²SCAN0", "starting_structure": "a measured one from the Crystallography Open Database", "before_relaxation": {"space_group": "Imma", "cell": {"a": 5.662, "b": 5.809, "c": 8.758}, "sites": [["Li", "4c", 0.25, 0.25, 0.25], ["Cu", "4a", 0, 0, 0], ["V", "4e", 0, 0.25, 0.614], ["O", "8h", 0, 0.0164, 0.7252], ["O", "8i", 0.2352, 0.25, 0.0007]]}}, "measured": ["Measured at an unlisted temperature: a = 5.662 Å, b = 5.809 Å and c = 8.758 Å (Acta Crystallographica C 45, 1205, 1989; COD 1000251). The relaxed volume is 3.2% smaller. In the measured cell, the relaxed fractional coordinates put every atom within 0.03 Å of its measured place."], "notes_on_the_results": {"notes": ["Relaxed LiCuVO₄: space group Imma, 14 atoms in the primitive cell, 9.96 Å³ per atom, 4.42 g/cm³", "Neighbours: Li has 6 O (4 at 2.08 and 2 at 2.19 Å) [LiO₆ octahedron, angles 86 to 94°]. Cu has 6 O (4 at 1.96 and 2 at 2.38 Å) [CuO₆ octahedron, uneven bonds, angles 86 to 94°]. V has 4 O (2 at 1.65 and 2 at 1.77 Å) [VO₄ tetrahedron]. O1 has 1 V at 1.65 Å, 2 Li at 2.08 Å and 1 Cu at 2.38 Å. O2 has 1 V at 1.77 Å, 2 Cu at 1.96 Å and 1 Li at 2.19 Å. The shortest Li–Li distance is 2.80 Å, Cu–Cu 2.87 Å, Li–Cu 2.95 Å, Cu–V 3.31 Å, Li–V 3.39 Å and V–V 3.51 Å.", "Formation energy: −2.121 eV per atom, from bcc Li (space group Im-3m), fcc Cu (space group Fm-3m), bcc V (space group Im-3m) and O₂ molecules.", "Magnetism: ferromagnetic, with a net moment of 1.00 μB per formula unit (μ₀M = 0.167 T). The moments within atomic spheres, whose radii are about 0.4 of each atom's shortest bond and so grow with it, are Cu 0.79, O2 0.09 μB. r²SCAN searched the magnetic orders from nine collinear starts, and its best with opposed spins was then relaxed in r²SCAN0 too. In r²SCAN0 that lies 1.5 meV per Cu above parallel spins. r²SCAN favours opposed spins, so an order that wasn't run in r²SCAN0 may lie lower than either. So that difference isn't given as the energy between orders. In r²SCAN itself, the best order with opposed spins lies 3.6 meV per Cu below parallel spins.", "r²SCAN had relaxed the crystal to 10.13 Å³ per atom.", "Band gap (r²SCAN0): 4.48 eV, indirect, from Γ to the zone-boundary point k = (0, 0, 1). Both edges belong to the minority spin. The least direct gap within one spin is 4.74 eV, at Γ. On this structure r²SCAN's gap is 0.82 eV, from Γ to a point near k = (0, 0.52, 0), and its least direct gap within one spin is 1.01 eV. Here k is in the reciprocal axes of the conventional cell."]}, "run_times": {"this_calculation": ["r²SCAN single point, 10 runs: from 7 s (14 atoms, 72 k-points, light settings) to 19 s (28 atoms, 32 k-points, spin-polarised) on 4 vCPUs (AMD EPYC), summing to 2.1 min.", "r²SCAN single point, 11 runs (spin-polarised): from 8 s (14 atoms, 300 k-points) to 32 s (28 atoms, 192 k-points) on 16 vCPUs, summing to 2.9 min.", "r²SCAN relaxation (14 atoms, 5×5×5 k-mesh, spin-polarised, 7 steps): 13 s on 16 vCPUs (AMD EPYC).", "r²SCAN0 single point, 3 runs (spin-polarised): from 15 s (14 atoms, 48 k-points) to 99 s (28 atoms, 32 k-points) on 16 vCPUs, summing to 2.7 min.", "PBEsol+U single point, 4 runs (spin-polarised): from 7 s (14 atoms, 16 k-points) to 19 s (28 atoms, 15 k-points) on 4 vCPUs (AMD EPYC), summing to 50 s.", "PBEsol+U search for the lowest filling of the orbitals, 2 runs (spin-polarised, light settings): 24 s (28 atoms, 15 k-points) and 24 s (14 atoms, 16 k-points) on 4 vCPUs (AMD EPYC).", "r²SCAN0 single point, 2 runs (spin-polarised): 59 s (14 atoms, 4×4×4 k-mesh) and 4.2 min (28 atoms, 32 k-points) on 16 vCPUs (AMD EPYC).", "r²SCAN0 relaxation, 2 runs (spin-polarised, 7 steps): 1.8 min (14 atoms, 4×4×4 k-mesh) and 2.7 min (28 atoms, 32 k-points) on 16 vCPUs (AMD EPYC).", "r²SCAN single point with band energies, 3 runs (14 atoms, 300 k-points, spin-polarised): from 7 s (bands at 11 k-points) to 28 s (bands at 155 k-points) on 16 vCPUs, summing to 42 s.", "r²SCAN0 single point with band energies (14 atoms, 48 k-points, bands at 1 k-point, spin-polarised): 33 s on 16 vCPUs (AMD EPYC).", "Together these used 4.7 vCPU-hours."]}}